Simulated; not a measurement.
{"step": "SiHI2* → SiI2* + H*", "face": "IrSi(011)", "about": "Part of a network of reactions for the thermal atomic layer deposition of IrSi on itself. The slab was cut from the crystal at rev-vdW-DF2's lattice (a = 5.556, b = 3.295, c = 6.265 Å), and is 7.4 Å thick, with its lowest 50% of atoms held and Si outermost. In rev-vdW-DF2 it had the lowest surface energy, by only 1 to 3%, of 38 endings of 9 low-index faces that aren't polar, each in its smallest cell, at chemical potentials midway between those of the film's equilibria with its two neighbouring solids. In rev-vdW-DF2's tests of this slab with Cl, CO and an adatom, a finer k-mesh than the energies' moved an energy of adsorption by up to 0.03 eV (1.6%), and more held layers by 0.07 eV (4.1%), where the percentages are of those energies' mean size.", "method": "Plane-wave PAW DFT in our DFT code. rev-vdW-DF2 made the structures and vibrations, from starts that learned potentials proposed, and r²SCAN+rVV10, optB88-vdW and RPBE are single points on those structures. optB88-vdW is close kin to rev-vdW-DF2, so their agreement shows little, and RPBE has no dispersion, so it binds large fragments too weakly. A star marks what is adsorbed. Each fragment is alone in its cell on a clean face, where a film that grows is crowded and rough. Energies are electronic, with no zero-point energy unless they say so. The slab is Ir48Si48, with its lowest 48 atoms held, in a cell of 1.57 nm² by 25 Å, with a dipole correction. Its k-mesh is 2×2 shifted for structures and 2×2 shifted for energies, which are extrapolated from a Gaussian smearing of 0.2 eV. Each energy had a search for lower electronic states. rev-vdW-DF2's also tested for a magnet, and the other methods have spin only where it found one. Wavenumbers are with the slab held still, so by the reduced mass the stretch of a bond to one of its atoms is too low, by up to about half where that atom is much the lighter. Reactants and products are each at their lowest found, and apart, from runs that aren't among those timed here. Atoms count as bonded within 1.22 times the sum of their covalent radii plus 0.1 Å, and hollows of different stacking aren't told apart.", "search": "The learned potential PET-MAD began 18 scans and 40 guesses with the bonds half made, and refined the lowest, which it also tried at 24 other places. Another learned potential climbed from 32 copies of the lowest tops. DFT tried 1 of the lowest paths, and a lower one may exist. Moves between sites and conformers are taken to be faster than the step. One calculator jumped between all these structures, which is the likely cause of any warning on its trajectory's energy.", "known_errors": ["Against 15 barriers of small molecules on Ru, Rh, Ir and NiAl, derived from measurements (three are those of functionals that match molecular beams, one of them RPBE), the mean absolute error was 0.41 eV (46% of the mean size) in rev-vdW-DF2, 0.50 (55%) in r²SCAN+rVV10, 0.35 (39%) in optB88-vdW and 0.16 (18%) in RPBE. On average rev-vdW-DF2 put the 7 from the gas 0.56 eV (77%) too low, the 5 splittings on the surface 0.29 eV (31%) too low and the 3 recombinations 0.28 eV (22%) too high. In rev-vdW-DF2, 29 differences between them of over 0.2 eV (0.87 on average) were 58% off, and 86% had the right sign. So rev-vdW-DF2 missed our pass mark (0.2 eV and 25%, with differences under 50% off and 85% right in sign). RPBE met it. Trends between faces are barely tested. No measured case had a halogen, a precursor or a large ligand, or was on Mo or a silicide.", "A random 162 steps were searched again on PET-MAD alone, about three times as hard and from another seed. In rev-vdW-DF2 its top was over 0.1 eV lower (about 14% of a typical barrier) in 24, and that much higher in 11. Only 10 of the lower ones were converged saddles that lead to the products, and those were at most 0.5 eV lower.", "As a test of the program alone, VASP made r²SCAN+rVV10 single points on the same structures for 1099 steps of smaller fragments without spin. Its barriers differed from our DFT code's by a mean 0.004 eV (0.6% of their mean size), and by at most 0.03."], "outcome": "The top is a saddle that was converged on DFT's forces, with a negative curvature along its mode. DFT relaxations from its two sides gave the structures before and after it. Those could stop at 0.05 eV/Å, so either may be a shelf and no true minimum.", "top_above_the_reactants_eV": {"rev-vdW-DF2": 0.46, "r²SCAN+rVV10": 0.51, "optB88-vdW": 0.44, "RPBE": 0.47, "range": "0.07 eV, 15% of their mean size (0.07 eV without RPBE)"}, "reaction_energy_eV": {"rev-vdW-DF2": -0.33, "r²SCAN+rVV10": -0.41, "optB88-vdW": -0.3, "RPBE": -0.3, "range": "0.11 eV, 33% of their mean size (0.11 eV without RPBE)", "signs": "agree"}, "rates": {"about": "By transition-state theory, at kT/h over the highest in free energy of the top and the two sides, with no tunnelling, diffusion or count of equivalent paths. Where two fragments meet, a constant is per site, and is to be multiplied by both coverages. The adsorbate's atoms vibrate harmonically on a rigid slab, with imaginary modes and those under 50 cm⁻¹ raised to that, which understates the entropy of what is loosely bound.", "°C": [200, 300, 400], "forward": {"rev-vdW-DF2_zero_point_change_to_the_top_eV": -0.03, "rev-vdW-DF2_prefactor_over_the_top_at_300_°C_per_s": "9.4e+12", "log10_rate_constant_per_s": {"rev-vdW-DF2": [8.4, 9.2, 9.8], "r²SCAN+rVV10": [7.9, 8.8, 9.5], "optB88-vdW": [8.6, 9.4, 10.0], "RPBE": [8.3, 9.1, 9.8], "range": [0.7, 0.6, 0.5], "range_without_RPBE": [0.7, 0.6, 0.5]}}, "backward": {"rev-vdW-DF2_zero_point_change_to_the_top_eV": -0.04, "rev-vdW-DF2_prefactor_over_the_top_at_300_°C_per_s": "6.7e+12", "log10_rate_constant_per_s": {"rev-vdW-DF2": [4.8, 6.2, 7.2], "r²SCAN+rVV10": [3.5, 5.1, 6.3], "optB88-vdW": [5.4, 6.7, 7.7], "RPBE": [5.0, 6.4, 7.4], "range": [1.9, 1.6, 1.4], "range_without_RPBE": [1.9, 1.6, 1.4]}}}, "in_rev-vdW-DF2": {"apart": {"SiHI2*": "Si to 2 Ir; H to 1 Ir; I to 1 Si", "H*": "H to 1 Ir", "SiI2*": "Si to 2 Ir; I to 1 Si"}, "along_the_path": {"before": {"eV_against_the_top_on_the_structures_mesh": -0.46, "parting_Si2–H3_Å": 1.69, "bonded": "Si to 2 Ir; H to 1 Ir; I to 1 Si"}, "top": {"eV_against_the_top_on_the_structures_mesh": 0.0, "parting_Si2–H3_Å": 3.14, "bonded": "Si to 2 Ir; H to 1 Si; I to 1 Si"}, "after": {"eV_against_the_top_on_the_structures_mesh": -0.84, "parting_Si2–H3_Å": 4.13, "bonded": "Si to 2 Ir; H to 1 Si; I to 1 Si"}}, "at_the_top": {"bonds_to_the_slab_Å": {"Si2–Ir(s)": [2.3, 2.35], "H3–Si(s)": [1.58], "I4–Si(s)": [2.81]}, "own_bonds_Å": {"I1–Si2": 2.48, "Si2–I4": 2.64}, "bader_charge_e": 0.1, "bader_charges_e": {"I1": -0.43, "Si2": 1.37, "H3": -0.5, "I4": -0.34}, "work_function_eV": {"clean": 4.95, "with_it": 4.77}, "d_band_centre_of_the_bonded_atoms_when_clean_eV": -2.11, "largest_move_of_a_slab_atom_Å": 0.35, "wavenumbers_cm-1": "756i 25 28 34 65 80 112 275 295 441 578 1685", "structure_Å": "I1 0.00 0.00 2.96; Si2 -1.07 -1.51 1.30; H3 0.42 -4.27 1.39; I4 -3.04 -2.56 2.70; Ir(s) -1.91 -0.90 -0.75; Ir(s) 0.15 -2.78 -0.25; Si(s) 0.87 -5.10 0.13; Si(s) -3.88 -2.10 0.07"}}, "run_times": ["a search for a fragment's poses with the learned potential PET-MAD (100 atoms): 560 s on 16 vCPUs (Intel Xeon).", "a search for a step's saddles with the learned potential PET-MAD (100 atoms): 1,017 s on 16 vCPUs (Intel Xeon).", "rev-vdW-DF2 search for a saddle and its ends in our DFT code, with the learned potential PET-MAD choosing the steps (100 atoms): 3,772 s on 16 vCPUs (Intel Xeon).", "rev-vdW-DF2 relaxation of a slab in our DFT code (96 atoms): 55 s on 16 vCPUs (AMD EPYC).", "rev-vdW-DF2 single point on a slab in our DFT code, with a search for lower electronic states, 3 runs (96 to 100 atoms): 29 to 266 s each on 16 vCPUs (AMD EPYC).", "r²SCAN+rVV10 single point on a slab in our DFT code, with a search for lower electronic states, 2 runs (96 to 100 atoms): 116 to 160 s each on 16 vCPUs (AMD EPYC).", "optB88-vdW single point on a slab in our DFT code, with a search for lower electronic states, 2 runs (96 to 100 atoms): 31 to 40 s each on 16 vCPUs (AMD EPYC).", "RPBE single point on a slab in our DFT code, with a search for lower electronic states, 2 runs (96 to 100 atoms): 21 to 42 s each on 16 vCPUs (AMD EPYC, Intel Xeon).", "searches for saddles and their ends with a learned potential, and not DFT (100 atoms): 12 s on one shared H100.", "rev-vdW-DF2 force constants of an adsorbate by finite differences in our DFT code (100 atoms): 411 s on 16 vCPUs (AMD EPYC)."]}